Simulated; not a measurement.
{"formula": "BaY2Mg9", "space_group": "R-3m", "property": "plasma frequency and Fermi velocity", "method": {"name": "r²SCAN", "program": "The DFT code and BoltzTraP2 26.3.1", "known_error": "In our tests on 28 metals, its plasma frequencies missed the measured ones by 13% in the median and were mostly too high, most of all in the magnets Fe and FeSn, at 1.7 and 2.6 times the measured."}, "notes": ["BoltzTraP2 interpolated the bands from 1248 irreducible k-points. The sums over the Fermi surface are at 300 K, without spin–orbit coupling. The plasma frequency is Drude's, unscreened. All electrons are taken to have one mean free path λ, which isn't calculated. Correlations that make electrons heavier are left out.", "These are the figures of the magnetic order that is given, and can change much with that order."], "caution": "The crystal's structure or ground state is in some doubt; see the notes after the results.", "structure": {"cell": {"a": 6.186, "c": 29.886}, "sites": [["Ba", "3a", 0, 0, 0], ["Y", "6c", 0, 0, 0.1483], ["Mg", "3b", 0, 0, 0.5], ["Mg", "6c", 0, 0, 0.3345], ["Mg", "18h", 0.1637, 0.8363, 0.2471]], "relaxed_in": "r²SCAN", "starting_structure": "a calculated one from the Alexandria database"}, "values": {"plasma_frequency_eV": 3.2, "rms_fermi_velocity_1e5_m_per_s": 3.73, "resistivity_times_mean_free_path_1e-16_ohm_m2": 19.6, "lowest_plasma_frequency_eV": 3.13, "highest_plasma_frequency_eV": 3.34, "resistivity_times_mean_free_path_along_best_axis_1e-16_ohm_m2": 19.2, "resistivity_times_mean_free_path_along_worst_axis_1e-16_ohm_m2": 19.8, "spin_polarisation_of_current_percent": -16}, "ground_state": {"method": "r²SCAN", "program": "dft", "energy_above_hull_meV_per_atom": 11, "magnetic_order": "ferromagnetic", "kind_of_order_is_decided_in_this_method": false}, "notes_on_the_results": {"notes": ["The plasma frequency is 3.13 eV in the ab plane and 3.34 along c, with a root mean square of 3.20.", "The resistivity times λ is 19.8 × 10⁻¹⁶ Ω m² in the ab plane and 19.2 along c, with a harmonic mean of 19.6.", "The mean plasma frequency is 2.07 eV for the majority spin and 2.44 eV for the minority spin, which add in squares. In these sums the two spins have 0.43 and 0.35 states per eV and atom, with root-mean-square velocities of 3.26 and 4.22 × 10⁵ m/s. With one relaxation time, the current's spin polarisation is 16%, in favour of the minority spin.", "The remaining notes are on the crystal's structure and ground state.", "The magnetic order is undecided, since a rougher run with opposed spins, which are slight within the atomic spheres, ended near or below parallel spins and wasn't followed up. DFT often gives a metal weak moments that the real one lacks, so this one's may not be real."]}, "run_times": {"this_property": ["r²SCAN single point with band energies, 10 runs (12 atoms, 256 k-points, spin-polarised): from 23 s (bands at 35 k-points) to 62 s (bands at 512 k-points) on 16 vCPUs (AMD EPYC), summing to 6.5 min.", "BoltzTraP2, band interpolation and Boltzmann transport, 5 runs (12 atoms, 16 bands): from 3 s (35 irreducible k-points) to 15 s (1,248 irreducible k-points) on 4 vCPUs (AMD EPYC), summing to 34 s.", "Together these used 1.8 vCPU-hours."]}}